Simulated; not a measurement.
{"formula": "HgGaSCl", "space_group": "P3m1", "property": "Bader charges", "method": {"name": "r²SCAN+rVV10, with Bader's analysis of the density", "program": "our DFT code", "known_error": "In our tests on over 100 crystals, our DFT code's and VASP's mean charges of an element differed by 0.01 e in the median, and by about 0.3 e at most, in perchlorates, where our DFT code's match a calculation with all the electrons."}, "notes": ["A Bader charge is not an oxidation state: in a salt it's usually smaller, and in an alloy it also counts how the atoms share the space.", "Our own script averages the atoms' charges, and gives any maximum of the density on a bond between two like atoms of a non-metal or metalloid to those atoms.", "The values leave out spin–orbit coupling.", "The remaining notes are on the crystal's structure and ground state.", "Without spin–orbit coupling, a narrow gap in r²SCAN+rVV10 of a compound of Sb, Te, Hg or Tl can be too wide as well as too narrow."], "caution": "The crystal's structure or ground state is in some doubt; see the notes after the results.", "structure": {"cell": {"a": 3.598, "c": 9.105}, "sites": [["Hg", "1a", 0, 0, 0], ["Ga", "1b", "1/3", "2/3", 0.4478], ["S", "1c", "2/3", "1/3", 0.3368], ["Cl", "1b", "1/3", "2/3", 0.681]], "relaxed_in": "r²SCAN+rVV10", "starting_structure": "a calculated one from the Alexandria database"}, "values": {"mean_charges_e": {"Hg": 0.03, "Ga": 1.39, "S": -0.87, "Cl": -0.55}, "mean_basin_volumes_Å3": {"Hg": 35.3, "Ga": 11.8, "S": 26.3, "Cl": 28.6}}, "ground_state": {"method": "r²SCAN+rVV10", "program": "our DFT code", "energy_above_hull_meV_per_atom": 57, "magnetic_order": "none"}, "notes_on_the_results": {"notes": ["The remaining notes are on the crystal's structure and ground state.", "The crystal's relaxation moved far from the starting structure.", "The crystal's relaxation began in space group Cm with 4 atoms in the primitive cell, and ended within 0.03 Å of the higher symmetry of space group P3m1."]}, "run_times": {"this_property": ["Our DFT code, r²SCAN+rVV10 single point with Bader charges (4 atoms, 336 k-points): 38 s on 4 vCPUs (Intel Xeon)."]}}